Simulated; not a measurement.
{"formula": "LaZrPt", "space_group": "P4/nmm", "property": "optical response and colour of a metal", "method": {"name": "r²SCAN", "program": "dft", "known_error": "In our tests on 21 metals, its reflectance near 633 nm missed the measured one by 4 percentage points in the median, but by 19 to 28 in copper, TiN and AuAl₂, and in an earlier test by 38 in VN."}, "notes": ["The spectrum is that of independent particles, without local fields or spin–orbit coupling. The free electrons' damping isn't calculated, but taken as 0.1 eV. The transitions between bands are smeared by 0.1 eV, and their lifetimes, which would smooth peaks and dips, are left out.", "A reflectance is a flat surface's at normal incidence, and the colour is that of its mirror reflection in daylight. They and ε are means over polarisations. The film is free-standing and has that mean ε, and the sunlight is AM1.5G. The sphere is far smaller than the wavelength, and a value for a range is a mean over photon energy.", "r²SCAN misplaces the f levels of La, so the transitions from or to them are unreliable.", "The lowest plasmon is taken as the first energy at which ε₁ rises through zero with an ε₂ under 2, or under 5 if that zero is sharp. The strongest peak of energy loss can lie far higher. Over 8 eV ε₁ often grazes zero, so the plasmon can be many eV wide, and another zero could have counted. Its energy hasn't been tested against measurement."], "values": {"unscreened_plasma_energy_of_free_electrons_eV": 4.2, "least_unscreened_plasma_energy_over_polarisations_eV": 4.11, "polarisation_of_plasmon_and_onset": "none, as they are those of the mean ε", "lowest_plasmon_eV": 11.12, "interband_onset_eV": null, "reflectance_percent": {"450 nm": 52, "550 nm": 51, "633 nm": 53, "650 nm": 53}, "permittivity_at_633_nm": {"ε1": 0.56, "ε2": 20}, "interband_ε2": {"0.5 eV": 24, "0.75 eV": 15, "1 eV": 16, "1.25 eV": 22, "1.5 eV": 23, "2 eV": 19, "3 eV": 9.2, "5 eV": 9.7}, "colour_CIELAB": {"L*": 77, "a*": 1, "b*": 1, "C*": 1}, "sunlight_absorbed_by_an_opaque_piece_percent": 46, "daylight_through_a_10_nm_film_percent": 26, "width_of_hyperbolic_range_eV": 0.0, "absorption_of_a_small_sphere_in_water_um2_per_um3": {"400 to 700 nm": 18, "700 to 1350 nm": 5.7}, "mean_interband_ε2_from_800_to_2500_nm": 19}, "structure": {"origin_choice": 2, "cell": {"a": 4.76, "c": 6.87}, "sites": [["La", "2c", 0.25, 0.25, 0.3813], ["Zr", "2a", 0.75, 0.25, 0], ["Pt", "2c", 0.25, 0.25, 0.8097]], "relaxed_in": "r²SCAN", "starting_structure": "a calculated one from the Alexandria database"}, "ground_state": {"method": "r²SCAN", "program": "dft", "energy_above_hull_meV_per_atom": 0, "magnetic_order": "none"}, "notes_on_the_results": {"notes": ["The free electrons' plasma energy is 4.20 eV (4.1 across c and 4.4 along c). The mean ε₁ first rises through zero at 0.94 eV, but with an ε₂ of 18 that is too damped to count as a plasmon. The lowest zero that is sharp, or has little loss, is the plasmon at 11.12 eV.", "Up to 8 eV, the mean ε₂ of the transitions between bands has local peaks of 23 at 1.5 eV and 14 at 4.7 eV. It is already over 1 at 0.3 eV, the lowest energy that is looked at, so no onset is given. A clear window, in which it stays under 1 just above the plasmon, is looked for only where the plasmon lies under 5 eV.", "At 633 nm, by axis, ε is 3.2 + 20i across c and −4.6 + 19i along c. Depending on the polarisation, it reflects 51% across c and 58% along c, a contrast of 7 points.", "Between 0.5 and 5 eV, a small sphere of it in water absorbs with its most prominent peak at 3.72 eV, where its cross-section for each volume is 39 μm² per μm³ and ε is −0.42 + 7.8i for the polarisation that absorbs most. By 5 eV that cross-section has risen further, to 54. The sphere's plasmon needs ε₁ near −3.5 and a small ε₂.", "From 1.48 eV to 2.47 eV, ε₁ is negative for one polarisation and positive for another, and that is the widest of several such stretches. But to count as hyperbolic it has to be larger in size than ε₂ in both, and no such range is 0.05 eV wide. Within that stretch it comes nearest at 1.75 eV, where ε is 4.7 + 20i across c and −5.6 + 24i along c."]}, "run_times": {"this_property": ["r²SCAN single point with independent-particle optics (6 atoms, 392 k-points, 88 empty bands): 13 min on 4 vCPUs (AMD EPYC)."]}}